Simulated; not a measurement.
{"formula": "Cd2ZnO3", "space_group": "Imm2", "property": "Seebeck coefficient against doping and temperature", "of": {"carriers": "electrons"}, "method": {"name": "Boltzmann equation at a constant relaxation time, on HSE06's bands with spin–orbit coupling, as our own script fitted them to its levels and r²SCAN's", "program": "The DFT code and BoltzTraP2 26.3.1", "known_error": "In our tests on 16 doped crystals with gaps under 1 eV in r²SCAN, it missed 66 measured coefficients by 20 μV/K in the median, and nine in ten by under 70."}, "notes": ["BoltzTraP2 interpolated the bands from 236 k-points that symmetry leaves distinct, and misses further points near the edges by about 1 meV.", "Each mass is that of one parabolic band with as many electrons and the same conductivity or Seebeck coefficient.", "The values without an axis are for grains of all orientations side by side.", "While one sign of carrier conducts, the coefficient depends on how the relaxation time changes with energy, and not on its length. The second set of values has scattering in proportion to the density of states, which in doped crystals missed measurements by more, nearly always falling short, and sometimes had the wrong sign.", "The highest power factor is sought among the dopings of 10¹⁷ to 10²¹ per cm³ that give the coefficient the carriers' own sign, and leave the Fermi level within 0.5 eV of the gap.", "Doping only moves the Fermi level in the static crystal's bands, which is crude at 10²¹ per cm³. Phonon drag and polarons are left out, and whether the crystal can be so doped or so heated isn't calculated.", "The remaining notes are on the crystal's structure and ground state.", "The gap of an oxide of Zn, Cd, In or tetravalent Sn in r²SCAN is often half the real one."], "caution": "Some of these results are doubtful; see the notes after them.", "structure": {"cell": {"a": 3.42, "b": 10.414, "c": 4.924}, "sites": [["Cd", "4d", 0, 0.3369, 0], ["Zn", "2a", 0, 0, 0.0044], ["O", "2b", 0, 0.5, 0.7157], ["O", "4d", 0, 0.1548, 0.7773]], "relaxed_in": "r²SCAN", "starting_structure": "a calculated one from the Alexandria database"}, "values": {"net_doping_per_cm3": [1e+18, 1e+19, 1e+20, 1e+21], "seebeck_coefficient_microvolt_per_K": {"300 K": [-275, -108, -30, null], "600 K": [-367, -182, -59, null], "900 K": [-424, -233, -87, null]}, "seebeck_coefficient_with_scattering_by_density_of_states_microvolt_per_K": {"300 K": [-224, -70, -12, null], "600 K": [-311, -131, -25, null], "900 K": [-363, -175, -42, null]}, "seebeck_coefficient_by_axis_microvolt_per_K": {"a": {"300 K": [-275, -108, -30, null], "600 K": [-367, -182, -59, null], "900 K": [-424, -233, -87, null]}, "b": {"300 K": [-275, -108, -30, null], "600 K": [-367, -182, -59, null], "900 K": [-423, -233, -87, null]}, "c": {"300 K": [-275, -108, -30, null], "600 K": [-367, -182, -59, null], "900 K": [-424, -233, -88, null]}}, "conductivity_over_relaxation_time_1e18_per_ohm_m_s": {"300 K": [0.15, 1.4, 11, null], "600 K": [0.14, 1.3, 11, null], "900 K": [0.13, 1.2, 10, null]}, "conductivity_over_relaxation_time_by_axis_1e18_per_ohm_m_s": {"a": {"300 K": [0.14, 1.4, 10, null], "600 K": [0.13, 1.3, 10, null], "900 K": [0.12, 1.2, 10, null]}, "b": {"300 K": [0.15, 1.4, 11, null], "600 K": [0.14, 1.4, 11, null], "900 K": [0.13, 1.3, 11, null]}, "c": {"300 K": [0.15, 1.4, 11, null], "600 K": [0.14, 1.3, 11, null], "900 K": [0.13, 1.2, 10, null]}}, "undoped_seebeck_coefficient_microvolt_per_K": {"900 K": -523}, "undoped_seebeck_coefficient_with_scattering_by_density_of_states_microvolt_per_K": {"900 K": -668}, "undoped_seebeck_coefficient_by_axis_microvolt_per_K": {"a": {"900 K": -529}, "b": {"900 K": -519}, "c": {"900 K": -521}}, "undoped_conductivity_over_relaxation_time_1e18_per_ohm_m_s": {"900 K": 0.0041}, "undoped_conductivity_over_relaxation_time_by_axis_1e18_per_ohm_m_s": {"a": {"900 K": 0.0039}, "b": {"900 K": 0.0042}, "c": {"900 K": 0.0041}}, "undoped_carriers_of_each_sign_per_cm3": {"900 K": 2.8e+16}, "fermi_level_above_the_conduction_band_bottom_eV": {"300 K": [-0.01, 0.08, 0.36, null], "600 K": [-0.09, 0.06, 0.35, null], "900 K": [-0.19, 0.01, 0.34, null]}, "conductivity_mass_in_electron_masses": {"300 K": [0.19, 0.2, 0.26, null], "600 K": [0.21, 0.21, 0.27, null], "900 K": [0.22, 0.23, 0.27, null]}, "seebeck_mass_in_electron_masses": {"300 K": [0.18, 0.18, 0.21, null], "600 K": [0.19, 0.19, 0.22, null], "900 K": [0.19, 0.2, 0.22, null]}, "highest_power_factor_over_relaxation_time_1e10_W_per_m_K2_s": {"300 K": 1.7, "600 K": 4.6, "900 K": 8.5}, "doping_at_that_power_factor_per_cm3": {"300 K": 7e+18, "600 K": 2e+19, "900 K": 4e+19}, "seebeck_coefficient_at_that_power_factor_microvolt_per_K": {"300 K": -132, "600 K": -133, "900 K": -131}, "gap_of_these_bands_eV": 1.25}, "ground_state": {"method": "r²SCAN", "program": "dft", "energy_above_hull_meV_per_atom": 77, "magnetic_order": "none"}, "notes_on_the_results": {"notes": ["The bands are r²SCAN's, corrected by a fit to HSE06's own levels at 60 k-points. Near the edges the fit misses a point that is left out of it by about 5 meV, on average.", "The bands have a gap of 1.25 eV, against a gap of 0.21 eV in r²SCAN with spin–orbit coupling.", "Within 0.3 eV of their bottom, the conduction bands have minima at Γ (one valley).", "The undoped values hang on the gap, and the coefficient above all on the assumption that electrons and holes have the same relaxation time. At 900 K they hold only for a perfect crystal, since a real one's defects can outnumber so few carriers. At 300 and 600 K the gap is too wide for the sums to give them.", "A null Seebeck coefficient at one doping is where the Fermi level would lie over 0.5 eV beyond the gap, which wasn't calculated."]}, "run_times": {"this_property": ["r²SCAN+SOC single point with band energies, 2 runs (6 atoms, 192 k-points): 10 s (bands at 93 k-points) and 14 s (bands at 135 k-points) on 16 vCPUs.", "r²SCAN+SOC single point with band energies, 5 runs (6 atoms, 192 k-points): from 13 s (bands at 6 k-points) to 39 s (bands at 21 k-points) on 4 vCPUs, summing to 2.1 min.", "Gaussian-process model of a hybrid's correction to the bands, 3 runs: 2 to 3 s each on 4 vCPUs (Intel Xeon), summing to 7 s.", "HSE06+SOC single point with band energies, 2 runs (6 atoms, 72 k-points, light settings): 52 s (bands at 17 k-points) and 2.4 min (bands at 22 k-points) on 16 vCPUs.", "BoltzTraP2, band interpolation and Boltzmann transport (6 atoms, 12 bands, 236 irreducible k-points): 30 s on 4 vCPUs (Intel Xeon).", "BoltzTraP2, band interpolation and search for valleys (6 atoms, 12 bands, 236 irreducible k-points): 22 s on 4 vCPUs (Intel Xeon).", "Together these used 71 vCPU-minutes."]}}